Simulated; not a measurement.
{"formula": "C10H10Cu3N4O12", "space_group": "P2_1/c", "property": "magnetic ground state among collinear orders", "method": {"name": "r²SCAN+rVV10", "program": "dft", "known_error": "On insulators without a U in our tests, it told rightly whether a magnet has a net moment or is an antiferromagnet in 124 of 135, missed measured ordered moments by 0.4 μB on average, and gave an order to 9 of 22 that really have none. Its competing phases and elements may have used any of our builds. Put on one zero, their energies agreed within 0.13 meV per atom in nine of ten, but about one magnetic run in fifty ended in another state."}, "notes": ["The moments are spins alone, and a site's is that within a sphere whose radius is about 0.4 of its atom's shortest bond.", "A label such as Cu1 counts that element's sites, in the structure's order.", "r²SCAN binds monovalent Cu in oxides too weakly against divalent Cu and the metal, by about 0.1 eV for each Cu atom in our test against measurement. So it makes Cu₂O unstable against CuO and Cu, though the real one is stable.", "Without a U, the gap in r²SCAN+rVV10 of a compound with moments on an open d shell can be several times too narrow."], "caution": "Some of these results are doubtful; see the notes after them.", "structure": {"cell": {"a": 11.614, "b": 9.601, "c": 6.673, "beta": 107.92}, "sites": [["Cu", "2a", 0, 0, 0], ["Cu", "4e", 0.3883, 0.0106, 0.168], ["C", "4e", 0.0337, 0.7261, 0.9005], ["C", "4e", 0.0933, 0.2375, 0.6063], ["C", "4e", 0.1875, 0.1426, 0.6445], ["C", "4e", 0.2867, 0.2257, 0.6522], ["C", "4e", 0.4171, 0.2008, 0.7112], ["O", "4e", 0.0782, 0.6147, 0.8662], ["O", "4e", 0.0918, 0.6567, 0.4378], ["O", "4e", 0.3128, 0.6224, 0.4396], ["O", "4e", 0.3215, 0.5969, 0.9092], ["O", "4e", 0.454, 0.0757, 0.7381], ["O", "4e", 0.4835, 0.1924, 0.2348], ["N", "4e", 0.1345, 0.132, 0.089], ["N", "4e", 0.2518, 0.1392, 0.117], ["H", "4e", 0.1845, 0.0321, 0.6692], ["H", "4e", 0.2284, 0.6422, 0.438], ["H", "4e", 0.2335, 0.5971, 0.8876], ["H", "4e", 0.3488, 0.7151, 0.4424], ["H", "4e", 0.3594, 0.558, 0.049]], "relaxed_in": "r²SCAN+rVV10", "starting_structure": "a measured one from the Crystallography Open Database"}, "values": {"magnetic_order": "ferrimagnetic", "kind_of_order_is_decided_in_this_method": false, "net_moment_μB_per_formula_unit": 1.0, "magnetisation_T": 0.033, "site_moments_μB": {"Cu1": -0.67, "Cu2": 0.69, "O2": -0.06, "O5": 0.05, "O6": 0.05, "N1": -0.04, "N2": 0.05}, "list_of_orders": [{"order": "the ground state's order (spins opposed in none of the Cu2–Cu2 pairs at 3.92 Å, all of the Cu1–Cu2 pairs at 4.30 Å, none of the Cu2–Cu2 pairs at 4.40 Å and none at 5.41 Å)", "energy_meV_per_magnetic_atom": -7.7}, {"order": "spins opposed in all of the Cu2–Cu2 pairs at 3.92 Å, all of the Cu1–Cu2 pairs at 4.30 Å, all of the Cu2–Cu2 pairs at 4.40 Å and none at 5.41 Å", "energy_meV_per_magnetic_atom": -7.5}, {"order": "spins opposed in none of the Cu2–Cu2 pairs at 3.92 Å, all of the Cu1–Cu2 pairs at 4.30 Å, all of the Cu2–Cu2 pairs at 4.40 Å and half at 5.41 Å", "energy_meV_per_magnetic_atom": -6.3}, {"order": "parallel spins", "energy_meV_per_magnetic_atom": 0}]}, "ground_state": {"method": "r²SCAN+rVV10", "program": "dft", "energy_above_hull_meV_per_atom": 156}, "notes_on_the_results": {"notes": ["By their coarse meshes of k-points, the list's energies can be several meV off.", "The magnetic order is undecided, since the lowest states are too close to rank with confidence. One of them has opposed spins and no net moment, and the values are for another. Spins are parallel out to 3.92 Å, and opposed in all of the Cu1–Cu2 pairs at 4.30 Å and in none of the Cu2–Cu2 pairs at 4.40 Å.", "This is the lowest state found from 22 collinear starts. The list's distances and energies, per Cu, are from rougher runs with fewer k-points, on the structure relaxed from parallel spins. With the two compared states relaxed and with the full k-points, this state lies 7.9 meV per Cu below parallel spins. The list leaves out further states, from −5.4 up."]}}